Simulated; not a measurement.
{"formula": "Cs5RbH6", "space_group": "C2/m", "property": "electric field gradients and quadrupole couplings", "method": {"name": "r²SCAN+rVV10", "program": "dft", "known_error": "In our tests on 74 crystals, 83 quadrupole couplings of various elements lay typically 10% from the measured ones, and within 25% four times in five, though small ones can be far off."}, "notes": ["The gradients are for atoms at rest. Vzz is the tensor's principal value of largest size. A coupling is the size of eQVzz/h, for the isotope's tabulated quadrupole moment Q (Stone, IAEA, INDC(NDS)-0833, 2021). A site's number counts its element's sites in the structure's order.", "Our tests had no ²H.", "The remaining notes are on the crystal's structure and ground state.", "The gap in r²SCAN+rVV10 is typically 20 to 30% too narrow, by our tests."], "values": {"sites": {"Cs1": {"Vzz_1e21_V_per_m2": -4.03, "asymmetry": 0.46, "isotope": "133Cs", "quadrupole_coupling_size_MHz": 0.335, "highest_NQR_line_MHz": 0.07}, "Cs2": {"Vzz_1e21_V_per_m2": -2.18, "asymmetry": 0.6, "isotope": "133Cs", "quadrupole_coupling_size_MHz": 0.181, "highest_NQR_line_MHz": 0.037}, "Cs3": {"Vzz_1e21_V_per_m2": 2.27, "asymmetry": 0.02, "isotope": "133Cs", "quadrupole_coupling_size_MHz": 0.188, "highest_NQR_line_MHz": 0.04}, "Rb": {"Vzz_1e21_V_per_m2": -0.24, "asymmetry": 0.48, "Vzz_axis": "at 54° to the line to its nearest atom, an H", "isotope": "87Rb", "quadrupole_coupling_size_MHz": 0.767, "highest_NQR_line_MHz": 0.398}, "H1": {"Vzz_1e21_V_per_m2": -0.009, "asymmetry": 0.21, "isotope": "2H", "quadrupole_coupling_size_MHz": 0.0006, "highest_NQR_line_MHz": 0.0005}, "H2": {"Vzz_1e21_V_per_m2": -0.008, "asymmetry": 0.15, "isotope": "2H", "quadrupole_coupling_size_MHz": 0.0006, "highest_NQR_line_MHz": 0.0005}}}, "structure": {"cell": {"a": 7.638, "b": 13.224, "c": 7.632, "beta": 109.51}, "sites": [["Cs", "2a", 0, 0, 0], ["Cs", "4g", 0, 0.3316, 0], ["Cs", "4h", 0, 0.1666, 0.5], ["Rb", "2d", 0, 0.5, 0.5], ["H", "4i", 0.2601, 0, 0.745], ["H", "8j", 0.2421, 0.3392, 0.7439]], "relaxed_in": "r²SCAN+rVV10", "starting_structure": "a calculated one from the Alexandria database"}, "ground_state": {"method": "r²SCAN+rVV10", "program": "dft", "energy_above_hull_meV_per_atom": 8, "magnetic_order": "none"}, "run_times": {"this_property": ["r²SCAN+rVV10 single point with electric field gradients (12 atoms, 5×5×5 k-mesh): 11 s on 16 vCPUs (Intel Xeon)."]}}